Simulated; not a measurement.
{"material": "amorphous SiO₂/largely crystalline HfO₂ with an oxide layer of 75% Ac and 25% Pm", "family": "dipole layers between amorphous silica and largely crystalline hafnia", "design": {"dopant": "Ac", "codopant": "Pm", "share": 25}, "added_cations_1e14_per_cm2": {"Ac": 5.44, "Pm": 1.81}, "method": "Learned potentials made this structure. NEP89 quenched the two films, and PET-MAD relaxed them, and then, with every mass set to 25 u, melted the middle of the stack at 5000 K, held it at 3200 K for 4.5 ps, cooled it to 1400 K in 9 ps and then to 100 K, and relaxed it. r²SCAN in our DFT code at 500 eV (PAW, Γ point, dipole correction) then relaxed it for up to 12 steps, towards 0.12 eV/Å. Atoms tagged 0 stayed where the potentials put them, and those tagged 2 moved as one body. The undoped stacks' and crystalline oxides' values were calculated beforehand in our DFT code, with the same PAW files. A threshold shift is the vacuum step of a blank, which is the same stack with a layer of HfO₂, less this stack's. The learned potential is poor for open 4f shells, so it melted La in place of Pm, and only the DFT relaxation tells the two apart. There Pm is trivalent, with its 4f electrons held in the core, so their levels are left out of the gap.", "check_against_measurements": "This method missed its check: for six elements, differences between mean shifts were 0.32 V off, where 0.25 was allowed and predicting no change gives 0.44. That supports a large change's direction, and not its size. The other quantities are unchecked. No measured shift was compared for Ac. No measured shift was compared for Pm.", "limits": "There is no silicon channel, gate metal or fixed charge, and the layer was put at the interface by hand. The potentials have no explicit long-range electrostatics. PET-MAD's energies favour large dipoles more than r²SCAN's do, so it probably exaggerates differences between layers. The slab's free faces can set its gap. The melt's height is fixed by an assumed volume for each oxide, which the added thickness mostly repeats.", "note": "This is one small glass. Its step scatters from glass to glass by 0.6 to 1.2 V, depending on the layer, so only the mean of many is a prediction. A state's shares are as our DFT code divides it among the atoms, and another division would give other shares.", "caution": "Some of these results are doubtful; see the notes after them.", "zero_of_the_shifts": "The blank only adds HfO₂ to HfO₂, which should shift nothing, yet its vacuum step lies 0.26 ± 0.05 V from that of the stack with no layer, for an unknown cause. So the zero of these shifts is unsure by about that much, and those from the blank were mostly more negative than the measured ones.", "threshold_shift_of_all_cells_V": {"mean": -0.536, "standard_error": 0.059, "cells": 127, "mean_from_the_stack_with_no_layer": -0.267}, "r2SCAN": {"vacuum_step_hafnia_less_silica_eV": -1.17, "slab_gap_eV": 4.16, "highest_filled_state_shares": {"Si": 0.01, "O": 0.93, "Hf": 0.01, "Ac": 0.04, "Pm": 0.01}, "lowest_empty_state_shares": {"Si": 0.0, "O": 0.39, "Hf": 0.61, "Ac": 0.0, "Pm": 0.0}, "threshold_shift_V": -0.912, "largest_force_left_eV_per_angstrom": 0.092, "dopants": {"Ac": {"effective_coordination_number": 5.81, "oxygen_bond_angstrom": 2.535, "share_of_its_oxygens_on_Si": 0.59, "share_of_its_oxygens_on_Hf": 0.41}, "Pm": {"effective_coordination_number": 4.7, "oxygen_bond_angstrom": 2.334, "share_of_its_oxygens_on_Si": 0.67, "share_of_its_oxygens_on_Hf": 0.22}}, "Si_O_Si_bridges": 40, "oxygens_on_one_Si": 16, "O_O_bonds": 0}, "structure_from_the_learned_potentials": {"cell_angstrom": [10.5, 10.5, 30.0], "elements": "Si Si Si O O Si O Si O O O O O Si O Si O Si O O O Si O O Si O O O O O Si Si Si O Si Si O Si O O O O Si O Si O O O O O Si Si O O O Si Si O O O Si O O Si O O O O O O O O Hf O O O Hf O O O O O O O O O O O Hf Hf O O O O Hf O Hf Hf Hf Hf Hf O O O O Hf O Hf O Hf Hf O O O O Hf O O Hf O Hf Hf Hf O O Hf Hf O Hf Hf O O O O Hf O O O O O O O O O O Ac O O O O Pm O O Ac O Ac O O O Ac Ac Ac Pm O", "tags": "10000010011110101010001000001111110011000001101000111111111011110110100012221221221222211111122111212121121212221121112221122111221221211122122111111111111111111111", "positions_angstrom": [[4.537, 6.053, 12.136], [4.351, 6.326, 8.973], [2.448, 8.462, 8.124], [2.838, 4.144, 6.284], [7.627, 9.33, 5.426], [5.653, 1.527, 7.874], [5.034, 0.853, 9.231], [7.677, 0.293, 6.121], [6.146, 0.677, 6.554], [9.826, 7.94, 10.635], [5.554, 9.583, 12.293], [4.648, 2.82, 11.26], [4.108, 6.384, 10.601], [7.079, 5.138, 6.226], [7.689, 0.394, 13.007], [1.261, 4.443, 6.534], [2.483, 4.088, 10.392], [0.442, 7.311, 6.475], [3.437, 10.424, 11.204], [1.574, 8.473, 6.741], [0.241, 3.421, 5.733], [9.214, 2.897, 6.049], [8.75, 6.045, 12.449], [8.537, 1.519, 5.39], [8.112, 7.9, 6.056], [5.745, 7.101, 8.815], [7.882, 7.853, 7.677], [10.353, 6.924, 7.926], [0.049, 3.258, 10.528], [8.322, 9.684, 19.519], [0.27, 7.222, 9.498], [6.975, 9.455, 13.133], [8.53, 7.283, 11.371], [0.61, 5.822, 10.244], [7.291, 6.694, 8.666], [4.309, 4.074, 6.963], [7.771, 8.424, 12.132], [1.541, 6.79, 16.407], [3.362, 9.729, 8.472], [4.557, 2.524, 7.275], [8.149, 4.062, 5.665], [8.451, 0.153, 7.539], [8.473, 1.536, 8.407], [1.644, 7.35, 12.94], [3.49, 0.4, 9.616], [7.405, 5.312, 7.818], [1.436, 8.343, 9.404], [3.285, 7.091, 8.039], [7.002, 2.208, 8.477], [9.685, 7.836, 5.622], [4.175, 10.353, 12.684], [7.427, 5.093, 13.01], [7.87, 6.501, 10.126], [3.583, 4.805, 12.638], [7.706, 3.566, 12.645], [1.223, 2.016, 13.883], [2.868, 7.883, 13.78], [8.747, 1.155, 9.941], [2.617, 7.678, 15.396], [4.376, 4.826, 8.397], [3.28, 3.475, 11.662], [6.11, 5.699, 12.26], [4.582, 1.191, 13.437], [0.997, 4.267, 9.76], [0.984, 4.418, 8.154], [2.23, 1.347, 9.487], [3.191, 9.495, 13.711], [9.368, 2.627, 7.647], [6.749, 8.892, 14.618], [7.318, 6.586, 5.492], [1.026, 5.926, 5.896], [5.529, 4.662, 6.037], [1.431, 9.93, 20.42], [3.874, 6.487, 22.787], [6.361, 1.241, 24.547], [3.874, 9.986, 22.789], [6.292, 3.047, 20.519], [6.404, 6.487, 22.59], [1.156, 6.483, 22.611], [5.2, 4.736, 21.018], [6.36, 4.738, 24.544], [3.562, 1.233, 24.607], [5.204, 1.255, 20.936], [8.801, 8.235, 24.61], [1.116, 4.734, 24.567], [6.361, 8.243, 24.54], [9.13, 2.98, 22.795], [8.252, 4.74, 17.428], [6.701, 10.217, 20.534], [4.322, 8.417, 19.029], [5.626, 8.283, 20.765], [10.497, 4.745, 20.973], [2.16, 2.749, 12.652], [6.403, 9.994, 22.586], [2.413, 6.484, 24.19], [2.467, 6.094, 17.567], [1.292, 6.494, 20.52], [9.178, 4.917, 19.163], [10.248, 1.232, 23.09], [9.353, 1.071, 19.116], [7.654, 9.985, 24.175], [5.487, 10.191, 18.971], [1.158, 9.985, 22.609], [5.146, 3.041, 18.894], [0.102, 8.293, 20.884], [2.412, 2.982, 24.19], [0.772, 5.775, 15.428], [10.245, 4.732, 23.093], [8.08, 6.844, 19.464], [7.654, 6.485, 24.177], [2.413, 9.984, 24.191], [9.13, 9.983, 22.793], [2.654, 7.998, 20.28], [2.592, 2.915, 18.55], [6.405, 2.983, 22.587], [1.323, 3.048, 20.343], [2.481, 1.29, 20.514], [7.668, 1.554, 20.168], [7.653, 2.981, 24.176], [3.561, 8.234, 24.606], [4.992, 4.736, 23.071], [3.723, 4.713, 18.394], [6.446, 6.311, 20.486], [1.158, 2.978, 22.608], [3.876, 2.985, 22.791], [9.503, 8.213, 18.514], [3.923, 1.352, 19.021], [2.455, 4.849, 20.186], [4.991, 8.238, 23.069], [4.993, 1.236, 23.07], [2.894, 9.959, 18.795], [1.117, 8.236, 24.567], [8.8, 4.731, 24.608], [8.74, 1.17, 17.24], [10.246, 8.234, 23.092], [7.654, 4.528, 20.4], [0.247, 10.062, 18.732], [4.127, 0.982, 16.977], [1.117, 1.236, 24.567], [8.803, 1.231, 24.609], [0.016, 1.135, 20.902], [9.131, 6.484, 22.798], [3.56, 4.736, 24.605], [6.536, 2.018, 15.607], [4.686, 4.665, 16.649], [6.448, 6.548, 16.467], [0.033, 6.405, 18.919], [2.099, 1.728, 15.202], [0.679, 8.054, 17.018], [0.085, 3.133, 14.183], [6.716, 1.812, 11.496], [8.16, 8.233, 17.116], [0.626, 0.694, 13.231], [6.64, 10.317, 16.589], [4.251, 7.175, 13.266], [0.632, 5.27, 13.119], [10.197, 3.03, 19.029], [5.07, 6.368, 18.959], [7.405, 5.257, 14.606], [0.397, 0.896, 10.902], [8.57, 3.105, 15.696], [2.169, 10.108, 16.41], [4.427, 2.676, 15.329], [4.839, 8.388, 17.137]]}, "structure_after_r2SCAN": {"cell_angstrom": [10.5, 10.5, 30.0], "elements": "Si Si Si O O Si O Si O O O O O Si O Si O Si O O O Si O O Si O O O O O Si Si Si O Si Si O Si O O O O Si O Si O O O O O Si Si O O O Si Si O O O Si O O Si O O O O O O O O Hf O O O Hf O O O O O O O O O O O Hf Hf O O O O Hf O Hf Hf Hf Hf Hf O O O O Hf O Hf O Hf Hf O O O O Hf O O Hf O Hf Hf Hf O O Hf Hf O Hf Hf O O O O Hf O O O O O O O O O O Ac O O O O Pm O O Ac O Ac O O O Ac Ac Ac Pm O", "tags": "10000010011110101010001000001111110011000001101000111111111011110110100012221221221222211111122111212121121212221121112221122111221221211122122111111111111111111111", "positions_angstrom": [[4.658, 6.007, 12.03], [4.351, 6.326, 8.973], [2.448, 8.462, 8.124], [2.838, 4.144, 6.284], [7.627, 9.33, 5.426], [5.653, 1.527, 7.874], [5.039, 0.828, 9.195], [7.677, 0.293, 6.121], [6.146, 0.677, 6.554], [9.871, 7.991, 10.602], [5.67, 9.784, 11.946], [4.777, 2.865, 10.998], [4.073, 6.409, 10.575], [7.079, 5.138, 6.226], [7.831, 0.378, 12.85], [1.261, 4.443, 6.534], [2.538, 4.188, 10.339], [0.442, 7.311, 6.475], [3.384, 10.518, 11.13], [1.574, 8.473, 6.741], [0.241, 3.421, 5.733], [9.214, 2.897, 6.049], [8.86, 6.046, 12.349], [8.537, 1.519, 5.39], [8.112, 7.9, 6.056], [5.745, 7.101, 8.815], [7.882, 7.853, 7.677], [10.353, 6.924, 7.926], [0.112, 3.282, 10.552], [8.631, 10.051, 19.134], [0.295, 7.236, 9.48], [7.02, 9.496, 12.872], [8.597, 7.264, 11.282], [0.63, 5.839, 10.219], [7.291, 6.694, 8.666], [4.309, 4.074, 6.963], [7.721, 8.365, 11.945], [1.696, 7.013, 16.194], [3.362, 9.729, 8.472], [4.557, 2.524, 7.275], [8.149, 4.062, 5.665], [8.451, 0.153, 7.539], [8.473, 1.536, 8.407], [1.931, 7.462, 12.659], [3.468, 0.458, 9.54], [7.405, 5.312, 7.818], [1.451, 8.359, 9.398], [3.285, 7.091, 8.039], [7.002, 2.208, 8.477], [9.685, 7.836, 5.622], [4.306, 10.496, 12.487], [7.507, 5.07, 12.753], [8.005, 6.446, 10.039], [3.763, 4.725, 12.576], [7.83, 3.559, 12.393], [1.452, 2.134, 13.763], [3.121, 7.941, 13.574], [8.758, 1.182, 9.943], [2.808, 7.754, 15.155], [4.376, 4.826, 8.397], [3.415, 3.462, 11.49], [6.222, 5.642, 11.925], [4.77, 1.325, 13.224], [1.029, 4.276, 9.748], [0.984, 4.418, 8.154], [2.216, 1.408, 9.38], [3.49, 9.544, 13.55], [9.368, 2.627, 7.647], [6.69, 8.908, 14.321], [7.318, 6.586, 5.492], [1.026, 5.926, 5.896], [5.529, 4.662, 6.037], [1.705, 10.294, 19.953], [4.2, 6.86, 22.312], [6.688, 1.613, 24.071], [4.2, 10.359, 22.313], [6.598, 3.417, 20.045], [6.73, 6.86, 22.114], [1.483, 6.856, 22.135], [5.474, 5.103, 20.531], [6.687, 5.111, 24.068], [3.888, 1.606, 24.132], [5.494, 1.629, 20.472], [9.127, 8.607, 24.134], [1.442, 5.106, 24.091], [6.687, 8.616, 24.064], [9.457, 3.353, 22.319], [8.395, 5.14, 17.078], [6.988, 10.583, 20.062], [4.57, 8.786, 18.605], [5.908, 8.647, 20.34], [10.777, 5.111, 20.512], [2.306, 2.658, 12.396], [6.729, 10.367, 22.11], [2.739, 6.857, 23.714], [2.633, 6.475, 17.443], [1.588, 6.838, 19.999], [9.434, 5.271, 18.724], [10.575, 1.604, 22.614], [9.63, 1.424, 18.667], [7.98, 10.358, 23.699], [5.782, 10.521, 18.516], [1.484, 10.358, 22.133], [5.448, 3.407, 18.435], [0.401, 8.647, 20.437], [2.739, 3.355, 23.714], [0.917, 5.926, 15.306], [10.572, 5.104, 22.617], [8.373, 7.229, 19.079], [7.98, 6.857, 23.701], [2.739, 10.357, 23.715], [9.456, 10.355, 22.317], [2.933, 8.364, 19.853], [2.872, 3.291, 18.176], [6.732, 3.356, 22.111], [1.598, 3.399, 19.886], [2.757, 1.655, 20.103], [7.949, 1.922, 19.718], [7.98, 3.354, 23.7], [3.887, 8.607, 24.13], [5.318, 5.109, 22.595], [4.011, 5.061, 18.059], [6.735, 6.688, 20.019], [1.484, 3.351, 22.132], [4.203, 3.358, 22.315], [9.72, 8.572, 18.068], [4.205, 1.718, 18.599], [2.746, 5.176, 19.86], [5.317, 8.611, 22.593], [5.32, 1.609, 22.594], [3.175, 10.343, 18.415], [1.443, 8.608, 24.091], [9.126, 5.104, 24.132], [8.902, 1.464, 16.854], [10.573, 8.607, 22.616], [7.934, 4.904, 19.989], [0.53, 10.437, 18.276], [4.437, 1.356, 16.608], [1.444, 1.608, 24.091], [9.13, 1.603, 24.133], [0.299, 1.517, 20.455], [9.457, 6.856, 22.322], [3.886, 5.108, 24.129], [6.718, 2.363, 15.196], [4.716, 4.993, 16.231], [6.576, 6.9, 16.007], [0.26, 6.754, 18.468], [2.42, 2.094, 15.031], [0.864, 8.364, 16.633], [0.287, 3.243, 13.928], [6.801, 1.829, 11.412], [8.349, 8.607, 16.719], [0.9, 0.689, 13.37], [6.819, 10.66, 16.109], [4.497, 7.148, 13.162], [0.851, 5.388, 12.942], [10.457, 3.386, 18.549], [5.38, 6.755, 18.474], [7.334, 5.299, 14.321], [0.469, 0.904, 10.98], [8.769, 3.416, 15.416], [2.505, 10.289, 15.984], [4.636, 2.996, 15.034], [4.861, 8.816, 16.69]]}, "notes_on_the_results": {"known_limit": "Where our DFT code holds a lanthanide's 4f shell in the core, it uses pslibrary's PAW files with an added f projector. That projector was set by agreement with VASP, so a repeat in VASP isn't wholly independent. "}, "run_times": ["melt and quench of 2 cells with the learned potential PET-MAD, 64 runs (164 atoms): 2,032 to 6,404 s each on 4 vCPUs (AMD EPYC, Intel Xeon).", "r²SCAN relaxation in our DFT code, 127 runs (164 atoms): 385 to 2,608 s each on 16 vCPUs (AMD EPYC, Intel Xeon).", "HSE06 single point in our DFT code, 4 runs (164 atoms): 927 to 1,540 s each on 16 vCPUs (AMD EPYC)."]}